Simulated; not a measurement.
{"formula": "NiAuSn6", "space_group": "R-3", "property": "Bader charges", "method": {"name": "r²SCAN, with Bader's analysis of the density", "program": "our DFT code", "known_error": "In our tests on over 100 crystals, our DFT code's and VASP's mean charges of an element differed by 0.01 e in the median, and by about 0.3 e at most, in perchlorates, where our DFT code's match a calculation with all the electrons."}, "notes": ["A Bader charge is not an oxidation state: in a salt it's usually smaller, and in an alloy it also counts how the atoms share the space.", "Our own script averages the atoms' charges, and gives any maximum of the density on a bond between two like atoms of a non-metal or metalloid to those atoms.", "Electrons between the atoms, as in an electride, count as an atom's unless the density has a maximum there.", "The values leave out spin–orbit coupling.", "The remaining notes are on the crystal's structure and ground state.", "r²SCAN puts grey tin, the reference for Sn, about 0.1 eV per atom too far below white tin, the metal (against the real difference in Mehl et al., arXiv:2010.07168). So a metal's formation energy can be about 0.1 eV too high for each Sn atom, as our fit to measured intermetallics also finds, with a wide scatter. That changes its energy above the hull only where elemental Sn is a competing phase."], "values": {"mean_charges_e": {"Ni": -0.59, "Au": -0.83, "Sn": 0.24}, "mean_basin_volumes_Å3": {"Ni": 15.5, "Au": 25.7, "Sn": 25.1}}, "structure": {"cell": {"a": 6.415, "c": 16.162}, "sites": [["Ni", "3a", 0, 0, 0], ["Au", "3b", 0, 0, 0.5], ["Sn", "18f", 0.0317, 0.3981, 0.4149]], "relaxed_in": "r²SCAN", "starting_structure": "a calculated one from the Alexandria database"}, "ground_state": {"method": "r²SCAN", "program": "our DFT code", "energy_above_hull_meV_per_atom": 119, "magnetic_order": "none"}, "run_times": {"this_property": ["Our DFT code, r²SCAN single point with Bader charges (8 atoms, 8×8×8 k-mesh): 67 s on 4 vCPUs (Intel Xeon)."]}}